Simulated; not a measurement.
{"formula": "GdFeO3", "space_group": "Pnma", "property": "the electronic and static permittivities, Born charges and optical vibrations at Γ", "method": {"name": "the dielectric response, starting from the crystal as relaxed in r²SCAN+D3", "program": "our DFT code", "run_in": "r²SCAN+D3, with HSE06's ε∞", "as_run": ["Our DFT code calculated the vibrations at Γ and the Born charges in r²SCAN+D3, from the forces and the Berry phases with atoms moved, for the relaxed crystal, in its magnetic order and averaged over that order's domains. Perturbation theory here doesn't take that functional with spin, so the electronic permittivity is HSE06's, on the same structure. In our tests HSE06's electronic permittivity was 5% below the measured one in MnO, and 7 to 25% below PBEsol+U's in four oxides."], "by_quantity": ["birefringence: HSE06, on the structure from r²SCAN+D3, of the electrons alone, at long wavelengths; in size", "electronic permittivity: HSE06, on the structure from r²SCAN+D3", "refractive index: HSE06, on the structure from r²SCAN+D3, of the electrons alone, at long wavelengths"], "in_general": "Perturbation theory gives the electronic permittivity and, except in most magnets, the Born charges. Where it can't take the ground state's functional, another stands in. Harmonic vibrations give the ions' part. Against measurements, r²SCAN's electronic permittivity was typically 5% off (HSE06's 2%), at worst 31% high or 66% low, and the top frequency 3%. Across 120 crystals, r²SCAN's static permittivity was typically 4% off below 20, and 21% above. Our DFT code gives the electrons' response and force constants. A repeat uses VASP. Our own scripts take slopes where runs give only forces or Berry phases, impose symmetry and sum rules, find the modes, and apply Gonze and Lee's formulas."}, "notes": ["Our DFT code calculated the vibrations at Γ and the Born charges in r²SCAN+D3, from the forces and the Berry phases with atoms moved, for the relaxed crystal, in its magnetic order and averaged over that order's domains. Perturbation theory here doesn't take that functional with spin, so the electronic permittivity is HSE06's, on the same structure. In our tests HSE06's electronic permittivity was 5% below the measured one in MnO, and 7 to 25% below PBEsol+U's in four oxides."], "structure": {"cell": {"a": 5.602, "b": 7.634, "c": 5.317}, "sites": [["Gd", "4c", 0.0651, 0.25, 0.4831], ["Fe", "4a", 0, 0, 0], ["O", "4c", 0.467, 0.25, 0.6024], ["O", "8d", 0.1985, 0.5531, 0.6964]], "relaxed_in": "r²SCAN+D3", "starting_structure": "a measured one from the Crystallography Open Database"}, "values": {"electronic_permittivity": "5.11 (in HSE06, on the structure from r²SCAN+D3)", "static_permittivity": 29.6, "refractive_index": "2.261 (in HSE06, on the structure from r²SCAN+D3)", "birefringence": "0.04 (in HSE06, on the structure from r²SCAN+D3)", "lowest_optical_vibration_at_Γ_in_cm⁻¹": "83 (in r²SCAN+D3)", "highest_vibration_at_Γ_without_the_longitudinal_shift_in_cm⁻¹": "634 (in r²SCAN+D3)", "highest_vibration_at_Γ_with_the_longitudinal_shift_in_cm⁻¹": 673}, "notes_on_the_results": {"notes": ["Electronic permittivity ε∞, with the ions held: 5.20 along a, 5.02 along b and 5.12 along c, with a mean of 5.11. Well below the gap and above the vibrations, the mean gives a refractive index of 2.261, and the birefringence is 0.040.", "Born charges in e, as means over directions: Gd +4.01, Fe +4.35, O1 −2.80 (principal values −3.47, −2.88 and −2.05), O2 −2.78 (principal values −3.58, −2.48 and −2.28).", "Static permittivity, with the ions free and the cell held: 29.0 along a, 29.0 along b and 30.9 along c, with a mean of 29.6. Of the 24.5 that the ions add to the mean, 4.52 comes from the vibration at 235 cm⁻¹ (kinetic energy 59% Fe and 38% O), 4.11 from that at 233 cm⁻¹ (59% O and 37% Fe) and 2.97 from that at 165 cm⁻¹ (51% O, 34% Fe and 16% Gd). The lowest vibration that adds 0.1 or more is at 107 cm⁻¹ (78% Gd and 19% Fe), and adds 0.14. The polar vibrations' mean frequency, weighted by what each adds and taken over inverse squares, is 228 cm⁻¹.", "Optical vibrations at Γ, without the longitudinal shift, run from 83 to 634 cm⁻¹, and number 57. The lowest one's kinetic energy is 84% Gd, and the highest one's 100% O. With the field that a long polar wave brings, the highest frequency in any direction is 673 cm⁻¹, and that vibration's kinetic energy is 80% O and 15% Fe.", "For comparison, the crystal was relaxed again and calculated wholly in PBEsol, with a U of 3.5 eV on Fe, without dispersion forces. Its volume there is 0.1% larger. That gives a mean electronic permittivity of 6.77 and a static one of 29.6, with the lowest vibration at 78 cm⁻¹."]}, "run_times": {"this_calculation": ["Our DFT code, r²SCAN+D3 finite-difference Γ-point phonons with their ground state (20 atoms, 72 k-points, spin-polarised): 15 min on 16 vCPUs (AMD EPYC).", "Our DFT code, r²SCAN+D3 single point with Berry-phase polarisation, 31 runs (20 atoms, 120 k-points, spin-polarised): 63 s to 3.6 min each on 16 vCPUs, summing to 72 min.", "Our DFT code, HSE06 single point (20 atoms, 24 k-points, spin-polarised): 3.2 min on 16 vCPUs (AMD EPYC).", "Our DFT code, HSE06 DFPT permittivity and Born charges with their ground state (20 atoms, 24 k-points, spin-polarised): 17 min on 32 vCPUs (Intel Xeon).", "Our DFT code, PBEsol+U single point (20 atoms, 36 k-points, spin-polarised): 23 s on 4 vCPUs (AMD EPYC).", "Our DFT code, PBEsol+U single point (20 atoms, 180 k-points, spin-polarised): 64 s on 16 vCPUs (Intel Xeon).", "Our DFT code, PBEsol+U relaxation (20 atoms, 36 k-points, spin-polarised, 6 steps): 36 s on 16 vCPUs (AMD EPYC).", "Our DFT code, PBEsol+U single point with band energies, 2 runs (20 atoms, 180 k-points, spin-polarised): 62 s (bands at 102 k-points) and 81 s (bands at 5 k-points) on 16 vCPUs.", "Our DFT code, PBEsol+U DFPT Γ-point phonons, permittivity and Born charges with their ground state (20 atoms, 72 k-points, 288-point k-mesh for the field's response in a reduced basis, spin-polarised): 38 min on 16 vCPUs (AMD EPYC).", "Together these used 44 vCPU-hours."]}}